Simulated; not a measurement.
{"formula": "Cu3N", "space_group": "Pm-3m", "property": "the electronic and static permittivities, Born charges and optical vibrations at Γ", "method": {"name": "the dielectric response, starting from the crystal as relaxed in revPBE", "program": "our DFT code", "run_in": "revPBE", "as_run": ["Our DFT code calculated the response to a field and the vibrations at Γ by perturbation theory in revPBE, for the relaxed crystal. The k-mesh may be coarse for the vibrations. It wasn't refined further, since a small error in their forces would change the static permittivity by under 4%."], "by_quantity": ["birefringence: revPBE, of the electrons alone, at long wavelengths; in size", "refractive index: revPBE, of the electrons alone, at long wavelengths"], "in_general": "Perturbation theory gives the electronic permittivity and, except in most magnets, the Born charges. Where it can't take the ground state's functional, another stands in. Harmonic vibrations give the ions' part. Against measurements, r²SCAN's electronic permittivity was typically 5% off (HSE06's 2%), at worst 31% high or 66% low, and the top frequency 3%. Across 120 crystals, r²SCAN's static permittivity was typically 4% off below 20, and 21% above. Our DFT code gives the electrons' response and force constants. A repeat uses VASP. Our own scripts take slopes where runs give only forces or Berry phases, impose symmetry and sum rules, find the modes, and apply Gonze and Lee's formulas.", "caveats": ["In our tests r²SCAN's ε∞ was 7% above measurement in GaAs, but 29% in Cu₂O, whose band edge has d states."]}, "notes": ["Our DFT code calculated the response to a field and the vibrations at Γ by perturbation theory in revPBE, for the relaxed crystal. The k-mesh may be coarse for the vibrations. It wasn't refined further, since a small error in their forces would change the static permittivity by under 4%."], "caution": "Some of these results are doubtful; see the notes after them.", "structure": {"cell": {"a": 3.859}, "sites": [["Cu", "3c", 0, 0.5, 0.5], ["N", "1b", 0.5, 0.5, 0.5]], "relaxed_in": "revPBE", "starting_structure": "a measured one from the Crystallography Open Database"}, "values": {"electronic_permittivity": 12.5, "static_permittivity": 12.9, "refractive_index": 3.536, "birefringence": 0, "lowest_optical_vibration_at_Γ_in_cm⁻¹": 87, "highest_vibration_at_Γ_without_the_longitudinal_shift_in_cm⁻¹": 604, "highest_vibration_at_Γ_with_the_longitudinal_shift_in_cm⁻¹": 614}, "notes_on_the_results": {"notes": ["Electronic permittivity ε∞, with the ions held: 12.50. Well below the gap and above the vibrations, the mean gives a refractive index of 3.536. In revPBE, whose gaps are usually too narrow, the least direct gap is only 0.82 eV, so the index and the figures that follow from it may be too large. In our tests r²SCAN's ε∞ was 7% above measurement in GaAs, but 29% in Cu₂O, whose band edge has d states.", "Born charges in e, as means over directions: Cu +0.47 (principal values −0.03, −0.03 and +1.47), N −1.41.", "Static permittivity, with the ions free and the cell held: 12.9. Of the 0.41 that the ions add to the mean, 0.41 comes from the vibration at 604 cm⁻¹ (kinetic energy 82% N and 18% Cu). The polar vibrations' mean frequency, weighted by what each adds and taken over inverse squares, is 604 cm⁻¹. That leaves out those under 604 cm⁻¹, which together add under 0.01.", "Optical vibrations at Γ, without the longitudinal shift, in cm⁻¹: 87 (×3), 142* (×3), 604* (×3). Those marked * are infrared-active. The lowest one's kinetic energy is 100% Cu, and the highest one's 82% N and 18% Cu. With the field that a long polar wave brings, the highest frequency in any direction is 614 cm⁻¹."], "on_the_method": {"caveats": ["In revPBE, whose gaps are usually too narrow, the least direct gap is only 0.82 eV, so the index and the figures that follow from it may be too large."]}}, "run_times": {"this_calculation": ["Our DFT code, revPBE DFPT Γ-point phonons, permittivity and Born charges with their ground state (4 atoms, 500 k-points, 1,372-point k-mesh for the density and further k-points of its own for the field's response): 24 s on 4 vCPUs (AMD EPYC)."]}}